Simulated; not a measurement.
{"formula": "PtAu2Zn3", "space_group": "P4/mmm", "property": "electric field gradients and quadrupole couplings", "method": {"name": "r²SCAN", "program": "dft", "known_error": "These runs use's own PAW data, which differ from the ground state's."}, "notes": ["The gradients are for atoms at rest. Vzz is the tensor's principal value of largest size. A coupling is the size of eQVzz/h, for the isotope's tabulated quadrupole moment Q (Stone, IAEA, INDC(NDS)-0833, 2021). A site's number counts its element's sites in the structure's order.", "Spin–orbit coupling is left out, which can move the gradients at and beside Pt and Au. In our tests it moved some heavy elements' by next to nothing, and Bi's in Bi₂Se₃ by over half.", "We haven't compared a gradient at Pt with measurement, so the known error doesn't cover it."], "caution": "Some of these results are doubtful; see the notes after them.", "structure": {"cell": {"a": 2.925, "c": 10.627}, "sites": [["Pt", "1a", 0, 0, 0], ["Au", "2g", 0, 0, 0.3299], ["Zn", "1d", 0.5, 0.5, 0.5], ["Zn", "2h", 0.5, 0.5, 0.1562]], "relaxed_in": "r²SCAN", "starting_structure": "a calculated one from the Alexandria database"}, "values": {"sites": {"Pt": {"Vzz_1e21_V_per_m2": 11.6, "asymmetry": 0.0}, "Au": {"Vzz_1e21_V_per_m2": 8.97, "asymmetry": 0.0, "Vzz_axis": "along c", "isotope": "197Au", "quadrupole_coupling_size_MHz": 119, "highest_NQR_line_MHz": 59.3}, "Zn1": {"Vzz_1e21_V_per_m2": -0.82, "asymmetry": 0.0, "isotope": "67Zn", "quadrupole_coupling_size_MHz": 2.41, "highest_NQR_line_MHz": 0.724}, "Zn2": {"Vzz_1e21_V_per_m2": -0.68, "asymmetry": 0.0, "isotope": "67Zn", "quadrupole_coupling_size_MHz": 2.0, "highest_NQR_line_MHz": 0.6}}}, "ground_state": {"method": "r²SCAN", "program": "dft", "energy_above_hull_meV_per_atom": 22, "magnetic_order": "none"}, "notes_on_the_results": {"notes": ["By Löwdin's projections in the DFT code, Au's d orbitals hold 9.78 electrons, and dxy + dx²−y² − (dxz + dyz)/2 − dz² is −0.01, with z along the axis of Vzz. These counts move charge from anions to cations, so they compare only between sites with like neighbours, and to about 0.03 electron. A positive imbalance makes Vzz more positive, but uneven p orbitals, which aren't counted, often outweigh it.", "The gradient at Pt is what is left of large parts that cancel.", "The gradient at Au is less sure than the known error says. Those of linear gold(I) were 11 to 38% too small, and those of square-planar gold(III) up to 1.9 mm/s off, most of all where the measured one is near zero.", "At Pt, Zn1 and Zn2, a coarser mesh of k-points may change the gradient by up to a quarter, or by 0.04 × 10²¹ V/m² where it is small."]}, "run_times": {"this_property": ["r²SCAN single point with electric field gradients (6 atoms, 4,410 k-points): 28 s on 4 vCPUs (Intel Xeon).", "r²SCAN single point with electric field gradients on a coarser k-mesh as a check (6 atoms, 1,936 k-points): 20 s on 4 vCPUs (Intel Xeon).", "r²SCAN single point (6 atoms, 972 k-points): 20 s on 4 vCPUs (AMD EPYC).", "Together these used 4.5 vCPU-minutes."]}}